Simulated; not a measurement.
{"formula": "Sr2LaMn2O7", "space_group": "I4mm", "property": "magnetic moments under pressure", "method": {"name": "r²SCAN+U (U = 1.7 eV on Mn), from cells of slightly less and more volume with the shape and atoms relaxed, at 0 K", "program": "dft", "known_error": "In our tests of r²SCAN on three strongly magnetic metals, the net moment's fall with pressure was within 12% of the measured one in two of them, but three times too small in YFe₂, and in 29 crystals whose d ln m/d ln V was 1 or more, another meta-GGA found no magnetic order in half, and typically differed by a factor of two in the rest."}, "notes": ["The remaining notes are on the crystal's structure and ground state.", "r²SCAN+U can choose the wrong magnetic order, or give one to a crystal that really has none."], "caution": "The crystal's structure or ground state is in some doubt; see the notes after the results.", "values": {"log_moment_slope_with_log_volume": 0.45, "hydrostatic_bulk_modulus_GPa": 154}, "structure": {"cell": {"a": 3.878, "c": 20}, "sites": [["Sr", "2a", 0, 0, 0], ["Sr", "2a", 0, 0, 0.176], ["La", "2a", 0, 0, 0.3636], ["Mn", "2a", 0, 0, 0.5827], ["Mn", "2a", 0, 0, 0.7754], ["O", "2a", 0, 0, 0.4811], ["O", "2a", 0, 0, 0.681], ["O", "2a", 0, 0, 0.8758], ["O", "4b", 0, 0.5, 0.0834], ["O", "4b", 0, 0.5, 0.2813]], "relaxed_in": "r²SCAN+U (U = 1.7 eV on Mn)", "starting_structure": "a calculated one from the Alexandria database"}, "ground_state": {"method": "r²SCAN+U", "program": "dft", "energy_above_hull_meV_per_atom": 21, "magnetic_order": "ferromagnetic", "kind_of_order_is_decided_in_this_method": false}, "notes_on_the_results": {"notes": ["With 2% less and more volume (steps of 0.02 in ln V), and the shape and atoms relaxed, in the same magnetic order, the pressure changes by +3.23 and −2.93 GPa, which is a bulk modulus of 154 GPa. Each 1% of volume changes a by 0.35% and c by 0.30%.", "The integral of the spin density's size, which is 0.66 μB per atom, changes by −0.87% when squeezed and by +0.93% when stretched, so d ln m/d ln V is 0.45. The net moment doesn't change.", "The remaining notes are on the crystal's structure and ground state.", "The crystal lies 21 meV per atom above another structure of this formula, one from the Materials Project in space group I4/mmm.", "The magnetic order is undecided, since the lowest states are too close to rank with confidence.", "The Mn ions lie on a symmetry axis and, by a rough count from the net moment, may have their d level partly filled, and no run started from a Jahn–Teller distortion that alternates from ion to ion. So r²SCAN+U could have missed a gap that needs such a distortion, or an order of the orbitals or charges.", "The crystal comes out as a metal with its U, which suits insulators: a U favours moments, and an order of charges or orbitals that would open a gap can be missed."]}, "run_times": {"this_property": ["r²SCAN+U relaxation in a fixed cell, 5 runs (12 atoms, 675 k-points, spin-polarised): from 41 s (3 steps) to 70 s (5 steps) on 16 vCPUs (Intel Xeon), summing to 4.7 min."]}}